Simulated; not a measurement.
{"material": "amorphous Hf₅₇Si₂₄Mg₁₉ oxide", "nominal_atomic_percent": {"Hf": 20.28, "Mg": 6.76, "O": 64.41, "Si": 8.54}, "how_its_cells_were_made": "The learned potential PET-MAD-S 1.6 cooled 6 melts of about 99 atoms (starting temperature 4100 to 4400 K) at 90 to 96 K/ps, with its pressure corrected to DFT's, to 45% of their starting temperature, and then to 300 K in a few ps. VASP, in r²SCAN+rVV10 without spin, then relaxed each glass's atoms and volume at 0 K. Springs kept the hot anions from pairing. So fast a quench leaves more disorder than a real glass has, and the composition may really crystallise or unmix.", "cell": "Number 5 of 6. One cell's values scatter about the glass's.", "atoms_in_the_cell": {"Hf": 21, "Mg": 7, "O": 65, "Si": 8}, "structure": {"method": "A learned potential's quench, last relaxed in r²SCAN+rVV10 by our DFT code.", "cubic_cell_side_angstrom": 10.759, "positions_angstrom": {"Hf": [[1.32, 3.3, 6.52], [4.85, 6.65, 10.27], [3.93, 3.19, 9.26], [8.86, 4.9, 6.58], [0.2, 5.86, 4.08], [4.31, 5.58, 6.92], [4.17, 10.33, 9.62], [7.31, 10.67, 4.99], [0.89, 9.69, 8.04], [0.66, 3.5, 9.65], [2.0, 9.29, 4.22], [7.73, 9.71, 8.48], [4.96, 9.62, 2.37], [4.22, 6.44, 3.0], [3.47, 1.78, 1.28], [10.53, 8.53, 1.24], [1.74, 5.57, 0.97], [6.52, 2.23, 7.24], [4.37, 9.36, 6.67], [4.08, 1.46, 4.41], [6.2, 3.88, 1.49]], "Mg": [[7.09, 7.59, 5.54], [7.38, 7.35, 1.0], [7.96, 0.12, 1.48], [9.48, 5.67, 10.13], [7.39, 5.17, 3.96], [9.52, 1.72, 7.93], [2.81, 4.14, 4.11]], "O": [[5.56, 1.6, 9.17], [5.79, 1.38, 5.49], [1.15, 7.81, 7.81], [7.9, 2.23, 8.94], [0.59, 9.89, 5.83], [7.14, 2.04, 0.81], [4.83, 2.47, 2.81], [9.64, 3.77, 0.14], [1.29, 1.04, 1.25], [0.99, 9.84, 10.13], [5.69, 5.06, 2.97], [10.4, 3.73, 7.77], [4.69, 3.2, 0.36], [8.09, 3.06, 6.49], [5.95, 9.2, 5.44], [0.02, 1.52, 9.65], [7.35, 10.69, 10.24], [6.52, 10.66, 3.08], [3.87, 7.53, 6.77], [2.24, 2.67, 2.82], [5.46, 7.82, 1.6], [3.15, 1.31, 10.06], [5.03, 3.59, 7.49], [4.77, 0.03, 0.78], [7.07, 5.67, 5.98], [9.82, 10.59, 0.82], [3.35, 10.48, 5.35], [9.27, 7.19, 0.46], [1.33, 7.45, 0.9], [10.53, 6.16, 6.29], [0.91, 0.89, 4.03], [9.17, 0.68, 4.76], [2.13, 3.53, 0.26], [2.17, 3.05, 8.31], [4.0, 8.42, 10.05], [0.65, 5.44, 9.96], [5.56, 9.87, 8.21], [2.18, 5.41, 6.9], [8.12, 4.11, 2.31], [10.19, 2.44, 2.44], [8.33, 9.0, 2.06], [0.22, 1.53, 6.52], [8.39, 5.74, 8.51], [1.52, 7.4, 5.1], [9.22, 4.99, 4.58], [6.46, 5.52, 0.31], [3.79, 5.23, 9.19], [7.36, 7.07, 3.53], [8.46, 8.94, 4.81], [3.04, 2.71, 5.52], [3.73, 8.36, 3.53], [0.95, 4.12, 4.79], [7.07, 7.9, 9.77], [2.25, 5.72, 3.04], [3.41, 0.18, 2.89], [0.86, 9.38, 2.74], [10.0, 7.45, 3.16], [3.75, 5.89, 1.06], [9.67, 10.2, 8.26], [7.73, 8.0, 7.37], [4.13, 5.48, 4.92], [5.76, 6.37, 8.28], [2.87, 10.18, 7.99], [10.73, 4.97, 2.15], [7.53, 0.35, 7.03]], "Si": [[8.56, 8.15, 3.42], [9.61, 3.83, 1.76], [6.98, 1.52, 10.06], [0.32, 0.42, 0.02], [1.26, 6.74, 6.62], [7.26, 6.9, 8.48], [0.89, 1.8, 2.68], [10.67, 0.52, 5.28]]}}, "density": {"method": "The volume that VASP's r²SCAN+rVV10 gave after the learned potential's quench.", "known_error": "It was 4% from the measured density (root mean square) in 45 oxide glasses and dense films.", "g_per_cm3": 6.91}, "thermal_conductivity": {"method": "Calculated by the harmonic theory of Allen and Feldman, in r²SCAN+rVV10 without spin, by our plane-wave PAW DFT code. That relaxed the cell's atoms again at its volume, to 0.003 eV/Å, and found its force constants by perturbation theory, at 500 eV and Γ. They were interpolated to 4×4×4 wavevectors, with the long-ranged forces of the Born charges. A mode's diffusivity sums its couplings to the others by the heat flux, and we gave that sum's delta function a Gaussian's standard deviation of 1.2 meV, which is four spacings of the lower half of the modes. The modes have Bose–Einstein statistics, and the structure is frozen at every temperature. Anharmonicity, the long free paths of sound waves, any electrons' heat and a film's interfaces are left out.", "known_error": "It usually reads low, and it failed its check on films. For about 55 bulk oxide glasses at room temperature, it gave a median 0.8 of the measured value, and 0.65 to 1.1 for eight in ten. About a quarter of those were measured as diffusivities, which we multiplied by our own heat capacities. For 19 oxide and nitride films the median was 0.8 too, but that range was 0.5 to 1.6, and it predicted the changes between one laboratory's films no better than assuming none. In–Zn and In–Ga–Zn oxides read 0.45 to 0.75, and no oxide of Hf or Zr could be checked. Other temperatures are nearly unchecked, and the cold values can be much lower still, as Si₃N₄'s was at 100 K.", "at_300_k_w_per_m_k": 0.762, "along_x_y_and_z_at_300_k_w_per_m_k": [0.76, 0.716, 0.81], "by_temperature_w_per_m_k": {"100 K": 0.377, "150 K": 0.522, "200 K": 0.629, "250 K": 0.706, "300 K": 0.762, "400 K": 0.834, "500 K": 0.875, "600 K": 0.9}}, "dielectric_response": {"method": "Perturbation theory in r²SCAN+rVV10 by our DFT code, on a shifted 2×2×2 mesh, with the ions' part from the harmonic modes at Γ. One soft mode can dominate that part in a cell.", "known_error": "These weren't themselves checked against measurements. In 356 oxide cells both constants were a median 2% above those of a method in VASP, whose static constant erred by about 25% against measured oxides. That one was 1.6 to 1.8 times too high for five of nine films with much La or Zr, and only 0.4 to 0.6 of the four highest measured constants, those of Nb₂O₅, SrTa₂O₆, LaLuO₃ and a bismuth borate.", "electronic_dielectric_constant": 3.64, "static_dielectric_constant": 14.9, "mean_born_charges_e": {"Hf": 4.86, "Mg": 2.12, "O": -2.21, "Si": 3.34}}, "run_times": ["r²SCAN+rVV10 relaxation, perturbation theory with a field and Allen–Feldman sums in our DFT code (101 atoms): 611 s on 16 vCPUs (AMD EPYC)."]}